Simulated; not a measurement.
{"formula": "Ag2GaTe3", "space_group": "Cc", "property": "relaxed structure and formation energy", "method": {"name": "r²SCAN+rVV10", "program": "dft", "known_error": "On compounds with a large volume per atom in our tests, it missed measured formation enthalpies by 0.06 eV per atom and volumes by 1.7% on average. Its competing phases and elements may have used any of our builds. Put on one zero, their energies agreed within 0.13 meV per atom in nine of ten, but about one magnetic run in fifty ended in another state."}, "notes": ["A learned potential took the relaxation's first steps, and DFT finished it. No distortion of lower symmetry was looked for, except any that an order of spins or orbitals brings, so the crystal may be unstable against one.", "The values with spin–orbit coupling rest on a further run, with no atom moved. All the others leave it out.", "The hull is built from a list of measured and predicted phases of these elements, in the same method. Most of those were relaxed by a learned potential and then loosely by DFT, which in a few left the potential's cell as it was.", "In our tests the cohesive energies of 22 transition metals missed by 0.4 eV per atom on average, and a compound carries its elements' errors in proportion.", "The states at the Fermi level are averaged over about 0.1 eV.", "A label such as Ag1 counts that element's sites, in the structure's order.", "The formation energy is relative to fcc Ag, α-Ga and trigonal Te.", "Our list of phases has no other structure of this formula, so none was compared."], "values": {"formation_energy_eV_per_atom": -0.169, "energy_above_hull_meV_per_atom": 52, "cohesive_energy_eV_per_atom": 2.98, "band_gap_eV": 0.0, "states_at_fermi_level_per_eV_per_atom": 0.49, "unenhanced_sommerfeld_coefficient_mJ_per_K2_per_mol_of_atoms": 1.16, "density_g_per_cm3": 6.13, "volume_Å3_per_atom": 30.18, "magnetic_order": "none", "formation_energy_with_spin_orbit_eV_per_atom": -0.168, "band_gap_with_spin_orbit_eV": 0.0, "states_at_fermi_level_with_spin_orbit_per_eV_per_atom": 0.44, "dimensions_of_bonding": 3, "is_polar": true, "nearest_neighbours_Å": {"Ga–Te": 2.6, "Ag–Te": 2.72}, "neighbours": {"Ag1": "4 Te (3 at 2.72 and 1 at 2.77 Å) [AgTe₄ tetrahedron, angles 107 to 114°]", "Ag2": "4 Te at 2.72 to 2.75 Å [AgTe₄ tetrahedron]", "Ga": "4 Te at 2.60 to 2.66 Å [GaTe₄ tetrahedron]", "Te1": "1 Ga at 2.60 Å and 3 Ag (2 at 2.72 and 1 at 2.73 Å)", "Te2": "2 Ga at 2.65 and 2.66 Å and 2 Ag at 2.75 and 2.77 Å", "Te3": "1 Ga at 2.61 Å and 3 Ag (2 at 2.72 and 1 at 2.74 Å)"}, "lowest_mixture_of_other_formulas": [{"formula": "AgGaTe2", "space_group": "I-42d", "share_of_atoms": 0.667, "formation_energy_eV_per_atom": -0.301, "structure_is_from": "the Materials Project"}, {"formula": "Ag2Te", "space_group": "P2_1/c", "share_of_atoms": 0.25, "formation_energy_eV_per_atom": -0.081, "structure_is_from": "the Materials Project"}, {"formula": "Te", "share_of_atoms": 0.083}], "energy_above_that_mixture_meV_per_atom": 52}, "structure": {"cell": {"a": 7.631, "b": 13.36, "c": 7.499, "beta": 108.67}, "sites": [["Ag", "4a", 0, 0.0848, 0], ["Ag", "4a", 0.005, 0.2547, 0.501], ["Ga", "4a", 0.0148, 0.418, 0.0111], ["Te", "4a", 0.374, 0.4149, 0.1175], ["Te", "4a", 0.383, 0.0772, 0.1372], ["Te", "4a", 0.3828, 0.2429, 0.618]], "relaxed_in": "r²SCAN+rVV10", "before_relaxation": {"source": "a calculated one from the Alexandria database", "space_group": "Cc", "cell": {"a": 7.755, "b": 13.54, "c": 7.623, "beta": 108.83}, "sites": [["Ag", "4a", 0, 0.0842, 0], ["Ag", "4a", 0.0061, 0.2544, 0.5013], ["Ga", "4a", 0.0149, 0.4177, 0.0115], ["Te", "4a", 0.3744, 0.4147, 0.1186], ["Te", "4a", 0.3828, 0.0777, 0.1368], ["Te", "4a", 0.3832, 0.2438, 0.6191]]}}, "notes_on_the_results": {"notes": ["Through its 4 Te, each Ag shares corners with 7 Ag (Ag–Te–Ag 106 to 113°) and 5 Ga. Through its 4 Te, Ga shares corners with 10 Ag and 2 Ga (Ga–Te–Ga 110°).", "The relaxed crystal is itself among the listed phases, one from Alexandria.", "No lower state came from starting with parallel or opposed spins."]}, "run_times": {"relaxation_and_ground_state": ["The learned potential PET-MAD, first guess at the structure, which DFT may not use (12 atoms): 13 s on 4 vCPUs (AMD EPYC).", "r²SCAN+rVV10 single point, 10 runs: from 18 s (12 atoms, 96 k-points, light settings) to 96 s (24 atoms, 48 k-points, spin-polarised, light settings) on 4 vCPUs, summing to 11 min.", "r²SCAN+rVV10 single point (12 atoms, 96 k-points, spin-polarised, light settings): 37 s on 16 vCPUs (Intel Xeon).", "r²SCAN+rVV10 relaxation (12 atoms, 5×5×5 k-mesh, 5 steps): 83 s on 4 vCPUs (Intel Xeon 6975P-C).", "r²SCAN+rVV10 single point with band energies (12 atoms, 135 k-points, bands at 211 k-points): 63 s on 16 vCPUs (AMD EPYC).", "r²SCAN+rVV10 single point with density of states (12 atoms, 4×4×4 k-mesh, 8×8×8 k-mesh for the density of states): 19 s on 16 vCPUs (AMD EPYC).", "r²SCAN+rVV10+SOC single point with density of states (12 atoms, 4×4×4 k-mesh, 8×8×8 k-mesh for the density of states): 2.4 min on 16 vCPUs (AMD EPYC).", "Together these used 2.0 vCPU-hours."]}}